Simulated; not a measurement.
{"formula": "KAu3Te2", "space_group": "P-3m1", "property": "band gap", "method": {"name": "HSE06, without phonons or spin–orbit coupling, but for the values that name the coupling", "program": "dft", "known_error": "In our tests on 150 semiconductors to which it gave 1 to 4 eV, HSE06 missed the measured gap by 0.3 eV on average, and was up to about 1 eV too narrow in ionic ones."}, "notes": ["HSE06's band edges were sought on its k-mesh, at points where the ground state's bands lie at or near their edges, and where its own levels pointed to a narrower gap. So a place that symmetry doesn't fix is usually taken from those bands, and is only rough.", "The change that spin–orbit coupling makes to the gap is from HSE06 made self-consistent with it.", "In our tests on 16 gaps under 4 eV, HSE06 with the coupling was 0.2 eV narrower than measured on average, and it can be 1 eV narrower in an ionic crystal.", "Coordinates of k are in the reciprocal axes of the conventional cell."], "structure": {"cell": {"a": 5.961, "c": 6.08}, "sites": [["K", "1a", 0, 0, 0], ["Au", "3f", 0.5, 0, 0.5], ["Te", "2d", "1/3", "2/3", 0.171]], "relaxed_in": "r²SCAN+rVV10", "starting_structure": "a calculated one from the Alexandria database"}, "values": {"band_gap_eV": 1.26, "gap_type": "indirect", "valence_top_at": "A", "conduction_bottom_at": "Γ", "least_direct_gap_eV": 1.96, "least_direct_gap_at": "near k = (0, 0.04, 0.17)", "band_gap_with_spin_orbit_eV": 0.92, "least_direct_gap_with_spin_orbit_eV": 1.71}, "ground_state": {"method": "r²SCAN+rVV10", "program": "dft", "energy_above_hull_meV_per_atom": 77, "band_gap_eV": 0.92, "band_gap_with_spin_orbit_eV": 0.59, "magnetic_order": "none"}, "notes_on_the_results": {"notes": ["The remaining notes are on the crystal's structure and ground state.", "An estimate puts this formula's other structure higher. It rests on a stored DFT result in the DFT code's r²SCAN, shifted by a fit to the scale of the DFT code's r²SCAN+rVV10. Only the shift depends on a structure that a learned potential relaxed."]}, "run_times": {"this_property": ["HSE06 single point with band energies, 2 runs (6 atoms): 9 s (3×3×3 k-mesh, bands at 2 k-points) and 19 s (5×5×5 k-mesh, bands at 5 k-points) on 16 vCPUs.", "HSE06+SOC single point with band energies (6 atoms, 3×3×3 k-mesh, bands at 2 k-points): 95 s on 16 vCPUs (Intel Xeon).", "Together these used 33 vCPU-minutes."]}}